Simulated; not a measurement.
{"formula": "Re2C", "space_group": "P6_3/mmc", "property": "the elastic constants, and the bulk, shear and Young's moduli", "method": {"name": "small strains, starting from the crystal as relaxed in vdW-DF2", "program": "VASP 6.6.1", "run_in": "vdW-DF2", "as_run": ["VASP strained the relaxed crystal, in vdW-DF2."], "in_general": "The cell is strained slightly along each independent direction, its atoms are relaxed, and the elastic constants are read from the stresses, in the ground state's own method and magnetic order. The moduli are Hill's means for a dense polycrystal at 0 K. They say how a perfect crystal gives at first, and nothing of when it yields or breaks. Our DFT code, VASP or ABINIT gives the forces and stresses, and our own scripts fit the constants to them. Outside our DFT code they also relax the atoms, and they correct VASP's stress for its cutoff."}, "notes": ["VASP strained the relaxed crystal, in vdW-DF2."], "values": {"bulk_modulus_in_GPa": 335, "shear_modulus_in_GPa": 222, "Young's_modulus_in_GPa": 547}, "structure": {"cell": {"a": 2.923, "c": 10.08}, "sites": [["Re", "4f", "1/3", "2/3", 0.6083], ["C", "2c", "1/3", "2/3", 0.25]], "relaxed_in": "vdW-DF2", "starting_structure": "a calculated one from the Materials Project"}, "notes_on_the_results": {"notes": ["Elastic constants in GPa (atoms relaxed under strains of about 2%, x along a and y in the plane of a and b): C₁₁ = 610, C₁₂ = 179, C₁₃ = 165, C₃₃ = 799, C₄₄ = 202.", "A polycrystal, by Hill's mean: bulk modulus 335 GPa, shear modulus 222 GPa, Young's modulus 547 GPa, Poisson's ratio 0.23."]}, "run_times": {"this_calculation": ["The learned potential PET-OMat, finite-difference Hessian to precondition DFT's relaxation, 4 runs (6 atoms): 12 to 13 s each on 4 vCPUs (AMD EPYC), summing to 49 s.", "VASP, vdW-DF2 relaxation in a fixed cell for the elastic constants, 4 runs (6 atoms, 3,703 k-points): from 3.4 min (3 steps) to 19 min (4 steps) on 16 vCPUs, summing to 43 min.", "Together these used 11 vCPU-hours."]}}